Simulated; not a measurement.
{"defect": "one of the stack's own As–As bonds", "passivant": "F", "place": "1.0 Å into the GaAs from interface 1, the upper As-terminated (001) face of GaAs under Al₂O₃", "stack": "Al₂O₃ on As-terminated GaAs(001)", "series": ["the passivants of one bond (at As97–As100, one of the stack's own As–As bonds) in a stack of Al₂O₃ on As-terminated GaAs(001), by the passivant"], "model": "The clean cell has 242 atoms and is 11.3 × 11.3 Å in the plane. It repeats 19 Å of GaAs and 12 Å of amorphous Al₂O₃, with no vacuum. The cell is a periodic stack of 19 Å of GaAs(001), at its own r²SCAN lattice in the plane, and 12 Å of amorphous Al₂O₃, of about 3.1 g/cm³. The channel's two faces have 12 As–Al and 4 As–H bonds, and 4 As–As between their own atoms. The film has just enough oxygen to close every shell. The learned potentials NEP89 and PET-MAD melted the film and cooled it over about 110 ps, with restraints that kept the faces' chosen bonds, the layers and a small dipole, and kept it from crystallising. It was chosen from several such quenches for a clean gap and a weak field in the channel, in r²SCAN. r²SCAN made and undid 24 defects in it, to let it settle, and relaxed its atoms and its period. A real interface has many local structures, and this is only one model. Its faces' As was allowed to bond to the film's metal but not to O, which sets a large dipole. Eight As atoms there are threefold. In HSE06 the film's bands, and probably its defects' levels with them, lie 1.0 eV lower against the channel than on a cation-terminated (001) face, and the barrier for electrons is 0.4 eV in place of 1.4. Measured barriers are nearer the latter.", "method": "Plane-wave PAW DFT in our DFT code, with waves that fade out about a cutoff of 510 eV and end at 561, the one k-point (¼, ¼, ¼) and 0.01 eV of Gaussian smearing. The meta-GGA r²SCAN and the screened hybrid HSE06 each relaxed all the atoms, at a fixed lattice. The learned potential PET-MAD, which knows no charge, relaxed 44 starts of the bare defect and 48 with the passivant, and proposed their forms. Rough neutral single points, and then the relaxed states' orbitals, suggested which charges could be stable with the Fermi level between about -1.6 and 1.5 eV on HSE06's scale below. No charge past ±4 was tried, nor past ±2 in a cell that differs from the clean one only by an O atom or an added H. r²SCAN relaxed the likeliest forms, and any that were built by rule, with the charge 0, −1 or −2 when bare and +1, 0 or −1 with the passivant. In each charge that the bare defect or the passivated one held, it also relaxed any new form among the lowest two that another learned potential found from those forms and 32 or more distortions. For the bare and the passivated defect that search had two rounds, whose starts and forms are counted together, repeats included. The second had more and other distortions, and handed up to twice as many forms to r²SCAN. HSE06 relaxed the lowest of them, and further starts. Each charge's lowest state was then solved again with a free spin and a search for lower electronic states. A charge counts only if it stays at the defect, and its periodic images are removed by this study's own solution of Komsa and Pasquarello's model for layered dielectrics. The single points are only of the charges that HSE06 holds. So small a cell can't show a shallow level. A layer's band edges are calculated apart, in the same functional on a k-mesh, and lined up by the potential at its inner atoms. They are the bulk material's, and lack a thin layer's confinement, though a monolayer's are those of the lone sheet. A crystal's have r²SCAN's shift from spin–orbit coupling, which nothing else has, and a glass's lie in the tails of its bands. No energy has vibrations or temperature.", "known_errors": "Against 10 measured activation energies of H₂'s reaction with dangling bonds and of the H's loss, with zero-point terms, HSE06 was 0.35 eV off on average (16% of their size). That missed our marks, but beat predicting no change between like cases. The others' mean misses were: HISS 0.36 eV (17%), r²SCAN 0.39 eV (18%). At the Si and Ge of a channel, its barriers counted from H₂ in the gas were on average 0.33 eV too low (21%), and its energies to free an H atom 0.48 eV too high (18%). Some of the measured barriers count from H₂ dissolved in the oxide, which could move that first error by 0.1 eV (6%) either way. Those are all in Si, SiGe, SiC or SiO₂, and no other material's, passivant's or step's energy was checked. r²SCAN's anharmonic X–H stretches were on average 2.6% from 12 measured ones, some of them on free surfaces. That failed our check, as it did no better between like cases than predicting no change. Against 10 measured levels of dangling bonds at Si and SiC under SiO₂, HSE06 was 0.58 eV off on average (28% of the gap). That failed our check, as it did no better between like cases than predicting no change. On Si its +1/0 levels were on average 0.31 eV too low (28%), and its 0/−1 levels 0.13 eV too high (12%). On SiC those of a C adatom over a second-layer C, which may not be the measured centre, were 2.01 eV too high (62%). Against 46 measured levels of main-group defects in bulk crystals, placed in the middle of such stacks' channels, HSE06 gave a value for 43, and was 0.13 eV off on average (7% of the gap). That missed our marks, but beat predicting no change between like cases. Against 24 measured levels of transition metals placed likewise, HSE06 was 0.18 eV off on average (13% of the gap). That passed our check. Against 9 measured levels in insulators, which are less surely assigned, HSE06 gave a value for 7, and was 0.54 eV off on average (8% of the insulator's calculated gap), mostly too low. That missed our marks, but beat predicting no change between like cases. Against 36 measured valence offsets at insulators, HSE06 was 0.73 eV off on average (36% of their size), mostly too low. That missed our marks, but beat predicting no change between like cases. HSE06's isotropic hyperfine couplings were a median of 22% from 9 measured ones. That missed our marks, but beat predicting no change between like cases. This stack's HSE06 barrier for holes from GaAs into amorphous Al₂O₃, as a mean over its interfaces, is 1.01 eV (36%) over the median of 3 laboratories' measurements, which span 0.7 eV. This stack's HSE06 barrier for electrons from the valence edge of GaAs into amorphous Al₂O₃, as a mean over its interfaces, is 1.87 eV (54%) under the median of 2 laboratories' measurements. A 4×4 k-mesh moved r²SCAN's formation energies of seven defects by up to 0.03 eV (about 1%) in a stack on Si that is 12 Å wide, and a Si vacancy's by 0.18 eV (about 5%) in one of 11 Å. The search for forms had one round unless the method says two, and it can miss a lower one, above all in a glass. After one round, a harder search put some charge over 0.1 eV lower in r²SCAN in 18 of 70 random defects, by 0.55 eV on average (19% of those formation energies) and up to 1.3. After two, a third round did so in 8 of 50 others, by 0.47 eV on average (23% of those formation energies) and up to 1.0. A state with fewer than two unpaired electrons had our DFT code's light search for lower electronic states, and its standard one lowered none of 180 such states. In 139 defects, VASP's r²SCAN levels on the same structures differed by 0.02 eV on average (0.8% of the first layer's HSE06 gap). In 73 cases drawn at random, a wider search from another seed found a passivated form over 0.1 eV lower in r²SCAN for 21, by up to 3.44 eV (74% of its binding energy). In 69 cases, VASP's r²SCAN binding energy on the same structures differed by 0.03 eV on average (0.5%).", "notes": ["In HSE06's charge 0 the passivant has left the defect's own atoms, and bonds to Al135.", "In HSE06's charge −1 the passivant has left the defect's own atoms, and bonds to Al135.", "In HSE06's charge 0 and −1 the named bond is still whole, and another has broken.", "The lone interstitial: In HSE06's charge +1 it brings the new bonds As53–F243 and Ga62–F243. In HSE06's charge −1 it brings the new bond Ga61–F243.", "At a level outside the gap of GaAs, one of the two charges would in time give its carrier to those bands. It stays at the defect here, since this thin cell's gap is wider or its own atoms hold it.", "Bare: Its neutral state is taken as the clean stack, though the search found that the stack can rearrange there, to lie up to 0.12 eV lower.", "With the passivant: In HSE06 these atoms have left their sites in the clean stack, by up to 2.1 Å: in charge −1, Al135. The energies and levels of such a charge include that rearrangement.", "With the passivant: In charge −1 the atoms ended in different forms in HSE06 and r²SCAN, so part of their difference is one of structure."], "conventions": "Edges, levels and orbitals count from each functional's own valence edge of GaAs, where that layer comes nearest to the bare defect, though a lone interstitial inside that layer counts from the edge at its own place. A built-in field makes that edge vary with depth, which moves any energy that changes the charge. A binding energy is what it takes to remove the passivant, and a reaction energy is negative where passivation gives energy off. An energy at an edge or at mid-gap has the Fermi level there in GaAs, and each defect in its lowest held charge. Atoms keep their numbers in the clean stack, added ones follow those, and z runs across the layers. Each near atom is at its periodic image nearest the defect, so a bond may cross the cell's edge. An IAO charge is an atom's charge in our DFT code's intrinsic atomic orbitals.", "band_edges_eV": {"HSE06": {"GaAs": {"valence": 0.0, "conduction": 1.25}, "amorphous Al₂O₃": {"valence": -3.98, "conduction": 1.46}}, "HISS": {"GaAs": {"valence": 0.0, "conduction": 1.62}, "amorphous Al₂O₃": {"valence": -4.57, "conduction": 1.93}}, "TASK": {"GaAs": {"valence": 0.0, "conduction": 1.56}, "amorphous Al₂O₃": {"valence": -3.7, "conduction": 2.42}}, "r²SCAN": {"GaAs": {"valence": 0.0, "conduction": 0.85}, "amorphous Al₂O₃": {"valence": -3.34, "conduction": 1.03}}, "G₀W₀ from HSE06, in the bulk crystal, on HSE06's scale, with no like correction to the defect's levels": {"known_error": "G₀W₀'s edges aren't shown to be better than the hybrids'. It has no vertex terms or vibrations, its gap of Si is 1.41 eV, or 26% over the 1.12 measured at room temperature, and a start from r²SCAN made seven crystals' gaps 6 to 15% narrower.", "GaAs": {"valence": -0.58, "conduction": 0.91}}}, "binding_energy_eV": {"against a free F atom": {"with both in charge 0": {"HSE06": 4.31, "HISS": 4.55, "r²SCAN": 4.62}, "with both in charge −1": {"HSE06": 6.08, "HISS": 6.37, "r²SCAN": 6.19}, "at the valence edge": {"HSE06": 4.55, "HISS": 4.67, "r²SCAN": 4.98}, "at mid-gap": {"HSE06": 5.17, "HISS": 5.48, "r²SCAN": 5.41}, "at the conduction edge": {"HSE06": 5.8, "HISS": 6.29, "r²SCAN": 5.83}}, "against interstitial F, as found at one place 8.9 Å into the GaAs": {"at the valence edge, where HSE06 gives that the charge +1": {"HSE06": 2.07, "r²SCAN": 2.29}, "at mid-gap, where HSE06 gives that the charge −1": {"HSE06": 2.41, "r²SCAN": 2.29}, "at the conduction edge, where HSE06 gives that the charge −1": {"HSE06": 2.41, "r²SCAN": 2.29}}}, "reaction_energy_at_mid-gap_eV": {"exchanging atoms with F₂ molecules": {"HSE06": -4.39, "HISS": -4.83, "r²SCAN": -4.55}, "from HF, giving off 1/2 H₂": {"HSE06": -1.49, "HISS": -1.79, "r²SCAN": -1.73}}, "effect on the gap of GaAs": {"bare, it is neutral across the gap; with the passivant, it has the charge −1 across the gap, as a fixed charge or an ionised acceptor": ["HSE06", "HISS", "r²SCAN"], "bare, it has a deep level in the gap, with a charge that has rebonded; with the passivant, it has the charge −1 across the gap, as a fixed charge or an ionised acceptor": ["TASK"]}, "lowest_held_charges_as_the_Fermi_level_rises_through_that_gap": {"bare": {"HSE06": ["0"], "HISS": ["0"], "TASK": ["0", "−1"], "r²SCAN": ["0"]}, "passivated": {"HSE06": ["−1"], "HISS": ["−1"], "TASK": ["−1"], "r²SCAN": ["−1"]}}, "charge_transition_levels_eV": {"bare": {"0/−1": {"HSE06": 1.53, "HISS": 1.7, "TASK": 1.32, "r²SCAN": 1.21}}, "passivated": {"+1/0": {"HSE06": -0.53, "HISS": -0.55, "TASK": -1.06, "r²SCAN": -0.81}, "0/−1": {"HSE06": -0.24, "HISS": -0.12, "TASK": -0.21, "r²SCAN": -0.36}}}, "agreement_of_the_functionals": {"spread_of_the_binding_energy_at_mid-gap": "0.31 eV, or 6% of HSE06's binding energy", "all_give_the_reaction_with_the_elements_one_sign": true}, "passivated_in_HSE06": [{"charge": "+1", "net_spin_moment_mu_B": 0, "atoms": [{"atom": "F243", "bonds_angstrom": {"Al127": 1.875, "As97": 1.925}, "bond_angles_degrees": [149.0], "iao_charge": -0.47}, {"atom": "As97", "bonds_angstrom": {"F243": 1.925, "As100": 2.495, "Ga89": 2.545, "Ga90": 2.593}, "bond_angles_degrees": [93.9, 102.0, 109.0, 113.1, 117.7, 118.7], "iao_charge": 0.5, "iao_charge_in_the_clean_stack": -0.1}, {"atom": "As100", "bonds_angstrom": {"Al242": 2.462, "As97": 2.495, "Ga93": 2.526, "Ga92": 2.547}, "bond_angles_degrees": [101.3, 101.6, 103.4, 109.3, 110.7, 126.7], "iao_charge": -0.12, "iao_charge_in_the_clean_stack": -0.12}], "distances_across_the_defect_angstrom": {"As97–As100": 2.49}, "new_bonds_angstrom": {"As97–F243": 1.93, "Al127–F243": 1.87}, "largest_move_of_a_host_atom_angstrom": {"within 5 Å": 0.6, "beyond": 0.1}, "localised_orbitals": [{"eV": 1.01, "spin": "both", "filling": 0.0, "share_on_the_near_atoms": 0.75, "largest_shares": {"As97": 0.34, "F243": 0.11, "As100": 0.06, "Ga90": 0.05}}, {"eV": 1.48, "spin": "both", "filling": 0.0, "share_on_the_near_atoms": 0.49, "largest_shares": {"As97": 0.13, "As100": 0.13, "Ga90": 0.05, "Ga89": 0.03}}], "included_correction_for_periodic_images_eV": 0.04}, {"charge": "0", "net_spin_moment_mu_B": 1, "atoms": [{"atom": "F243", "bonds_angstrom": {"Al135": 1.681}, "iao_charge": -0.59}, {"atom": "As97", "bonds_angstrom": {"Ga89": 2.471, "As100": 2.508, "Ga90": 2.519}, "bond_angles_degrees": [101.2, 101.9, 104.1], "iao_charge": -0.09, "iao_charge_in_the_clean_stack": -0.1}, {"atom": "As100", "bonds_angstrom": {"Al242": 2.427, "Ga93": 2.501, "As97": 2.508, "Ga92": 2.518}, "bond_angles_degrees": [92.4, 107.5, 110.2, 110.3, 110.7, 124.6], "iao_charge": -0.12, "iao_charge_in_the_clean_stack": -0.12}, {"atom": "As102", "bonds_angstrom": {"Al213": 2.419, "Ga91": 2.431, "Ga94": 2.44}, "bond_angles_degrees": [112.8, 113.2, 115.2], "iao_charge": -0.04, "iao_charge_in_the_clean_stack": -0.32}, {"atom": "O121", "bonds_angstrom": {"Al178": 1.69, "Al110": 1.697}, "bond_angles_degrees": [148.6], "iao_charge": -0.94, "iao_charge_in_the_clean_stack": -0.89}, {"atom": "Al135", "bonds_angstrom": {"F243": 1.681, "O212": 1.864, "O176": 1.866, "O183": 1.887, "O139": 2.014}, "iao_charge": 1.38, "iao_charge_in_the_clean_stack": 1.35}], "distances_across_the_defect_angstrom": {"As97–As100": 2.51}, "new_bonds_angstrom": {"Al135–F243": 1.68}, "broken_bonds_angstrom": {"O121–Al135": 3.32}, "largest_move_of_a_host_atom_angstrom": {"within 5 Å": 0.89, "beyond": 0.22}, "hirshfeld_spins": {"As102": 0.63}, "hyperfine_couplings_MHz": [{"atom": "As102", "isotope": "As-75", "isotropic": 136.7, "principal_values": [-87.6, -81.8, 579.5]}, {"atom": "F243", "isotope": "F-19", "isotropic": 109.3, "principal_values": [80.6, 80.8, 166.5]}, {"atom": "As85", "isotope": "As-75", "isotropic": 54.6, "principal_values": [29.3, 31.4, 103.0]}, {"atom": "Ga94", "isotope": "Ga-69", "isotropic": -55.6, "principal_values": [-61.8, -57.8, -47.1]}], "localised_orbitals": [{"eV": 0.34, "spin": "down", "filling": 0.0, "share_on_the_near_atoms": 0.63, "largest_shares": {"As102": 0.53}}], "included_correction_for_periodic_images_eV": -0.02}, {"charge": "−1", "net_spin_moment_mu_B": 0, "atoms": [{"atom": "F243", "bonds_angstrom": {"Al135": 1.643}, "iao_charge": -0.57}, {"atom": "As97", "bonds_angstrom": {"Ga89": 2.446, "As100": 2.513, "Ga90": 2.518}, "bond_angles_degrees": [101.6, 102.3, 105.9], "iao_charge": -0.07, "iao_charge_in_the_clean_stack": -0.1}, {"atom": "As100", "bonds_angstrom": {"Al242": 2.459, "Ga93": 2.503, "Ga92": 2.51, "As97": 2.513}, "bond_angles_degrees": [95.2, 106.0, 109.6, 109.8, 114.2, 121.3], "iao_charge": -0.1, "iao_charge_in_the_clean_stack": -0.12}, {"atom": "O121", "bonds_angstrom": {"Al178": 1.682, "Al110": 1.692}, "bond_angles_degrees": [149.1], "iao_charge": -0.94, "iao_charge_in_the_clean_stack": -0.89}, {"atom": "Al135", "bonds_angstrom": {"F243": 1.643, "O176": 1.762, "O212": 1.809, "As102": 2.487}, "bond_angles_degrees": [102.4, 103.3, 103.6, 108.7, 118.0, 119.5], "iao_charge": 1.19, "iao_charge_in_the_clean_stack": 1.35}, {"atom": "O139", "bonds_angstrom": {"Al210": 1.729, "Al128": 1.737, "Al119": 1.94}, "bond_angles_degrees": [92.5, 94.3, 163.2], "iao_charge": -0.92, "iao_charge_in_the_clean_stack": -0.9}, {"atom": "O183", "bonds_angstrom": {"Al134": 1.667, "Al127": 1.75}, "bond_angles_degrees": [139.1], "iao_charge": -0.95, "iao_charge_in_the_clean_stack": -0.89}], "distances_across_the_defect_angstrom": {"As97–As100": 2.51}, "new_bonds_angstrom": {"As102–Al135": 2.49, "Al119–O139": 1.94, "Al135–F243": 1.64}, "broken_bonds_angstrom": {"O121–Al135": 4.27, "Al135–O139": 3.8, "Al135–O183": 3.32}, "largest_move_of_a_host_atom_angstrom": {"within 5 Å": 2.09, "beyond": 0.21}, "included_correction_for_periodic_images_eV": -0.01, "near_atoms_angstrom": {"As97": [-0.38, -0.35, -0.35], "Ga90": [0.62, 1.55, -1.66], "O183": [0.61, 0.43, 2.38], "As100": [1.46, -2.07, -0.47], "F243": [-0.55, 2.55, 1.0], "Al127": [-0.84, -0.47, 2.8], "Ga89": [-2.1, -1.33, -1.78], "O155": [0.13, -2.16, 2.52], "Al242": [1.82, -2.19, 1.96], "Al135": [-2.04, 2.3, 1.65], "O176": [-2.34, 0.84, 2.59], "Al134": [2.17, 0.64, 2.94], "As98": [1.63, 3.43, -0.31], "Ga93": [3.4, -1.14, -1.75], "Ga92": [0.66, -4.06, -1.77], "As102": [-3.6, 2.84, -0.21], "Ga91": [-2.22, 4.21, -1.73], "O212": [-2.14, 3.62, 2.89], "As99": [-0.15, 5.17, -0.67], "O139": [0.81, 4.3, 3.19], "H105": [-0.51, 5.5, 0.74], "Al128": [2.38, 3.66, 3.55], "Al210": [-0.85, 4.77, 3.3], "Al110": [-0.97, 0.94, 5.97], "Al119": [1.47, -5.22, 3.07], "O121": [-0.8, 2.6, 5.73], "Al178": [-1.03, 4.17, 6.29]}}], "higher_forms_with_the_passivant": {"charge 0": {"r²SCAN": [{"eV_higher": 0.82, "net_spin_moment_mu_B": 1, "new_bonds_angstrom": {"Al127–F243": 1.73}}]}, "charge −1": {"HSE06": [{"eV_higher": 0.08, "net_spin_moment_mu_B": 0, "new_bonds_angstrom": {"Al135–F243": 1.67}, "broken_bonds_angstrom": {"O121–Al135": 3.29}}], "r²SCAN": [{"eV_higher": 0.04, "net_spin_moment_mu_B": 0, "new_bonds_angstrom": {"As102–Al135": 2.49, "Al119–O139": 1.94, "Al135–F243": 1.65}, "broken_bonds_angstrom": {"O121–Al135": 4.27, "Al135–O139": 3.79, "Al135–O183": 3.28}}, {"eV_higher": 0.08, "net_spin_moment_mu_B": 0, "new_bonds_angstrom": {"Al119–O139": 1.97, "Al135–F243": 1.65}, "broken_bonds_angstrom": {"O121–Al135": 3.52, "O132–Al174": 2.53, "Al135–O139": 3.1}}, {"eV_higher": 1.41, "net_spin_moment_mu_B": 0, "new_bonds_angstrom": {"Al127–F243": 1.74}}]}}, "run_times": ["r²SCAN relaxation in our DFT code, 27 runs (242 to 243 atoms): 124 to 1,635 s each on 16 vCPUs (AMD EPYC, AMD EPYC 9R45, Intel Xeon, Intel Xeon 6975P-C, Intel Xeon Platinum 8488C).", "search of the defect's forms with the learned potential PET-MAD, 6 runs (242 to 243 atoms): 187 to 352 s each on 16 vCPUs (AMD EPYC, Intel Xeon).", "r²SCAN single point with a search for lower states in our DFT code, 6 runs (242 to 243 atoms): 100 to 215 s each on 32 vCPUs (AMD EPYC, Intel Xeon).", "r²SCAN rough single points on the proposed forms in our DFT code, 14 runs (242 to 243 atoms): 31 to 278 s each on 16 vCPUs (AMD EPYC, AMD EPYC 9755, Intel Xeon, Intel Xeon 6975P-C).", "relaxations with a learned potential, and not DFT, 14 runs (242 to 243 atoms): 3 to 16 s each on one shared H100.", "HSE06 relaxation in our DFT code (242 atoms): 32 s on one H200.", "HSE06 single point with a search for lower states in our DFT code (242 atoms): 48 s on one H200.", "HSE06 relaxation in our DFT code, 8 runs (242 to 243 atoms): 302 to 1,603 s each on 32 vCPUs (AMD EPYC, Intel Xeon).", "HSE06 single point with a search for lower states in our DFT code, 5 runs (242 to 243 atoms): 47 to 52 s each on one H100.", "HISS single point with a search for lower states in our DFT code, 5 runs (242 to 243 atoms): 62 to 67 s each on one H100.", "HISS single point with a search for lower states in our DFT code (242 atoms): 74 s on one H200.", "TASK single point with a search for lower states in our DFT code, 5 runs (242 to 243 atoms): 14 to 18 s each on one H100.", "TASK single point with a search for lower states in our DFT code (242 atoms): 99 s on 32 vCPUs (AMD EPYC).", "r²SCAN relaxation in our DFT code, 18 runs (242 to 243 atoms): 13 to 23 s each on one H100.", "r²SCAN single point with a search for lower states in our DFT code, 3 runs (243 atoms): 15 to 17 s each on one H100.", "HSE06 relaxation in our DFT code, 5 runs (243 atoms): 20 to 42 s each on one H100.", "HSE06 single point with a search for lower states in our DFT code, 2 runs (243 atoms): 1,023 to 1,811 s each on 32 vCPUs (AMD EPYC, Intel Xeon)."]}